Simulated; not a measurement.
{"material": "A free film of wurtzite (P6₃mc) GaN with (0001) faces, 7 layers of cations thick, at its crystal's own lattice, bare", "series": ["A free film of a compound in the phase wurtzite (P6₃mc) with (0001) faces, 7 layers of cations thick, at its crystal's own lattice, bare. What changes is the compound.", "A free film of wurtzite (P6₃mc) GaN with (0001) faces, at its crystal's own lattice, bare. What changes is the thickness."], "method": "Plane-wave PAW DFT in VASP 6.6.1, with static nuclei and a 600 eV cutoff, on a neutral periodic film of Ga7N7 with 14 Å of vacuum and a dipole correction. It was cut from the crystal's r²SCAN+rVV10 structure (indexed on a cell of 3.185, 3.185 and 5.188 Å at 90.0°, 90.0° and 120.0°), with a face of 3.185 × 3.185 Å at 60.0°. Energies are on a 3×6 k-mesh that is shifted off Γ. There is no vibrational energy, substrate or electrode. The learned potential PET-MAD, with an electrostatic term of ours, relaxed 224 arrangements of a face on 1 cut between the layers of cations, with the inside held, and then 22 whole films. It also relaxed 1 start made from the forms that like films take at another thickness or strain, in a smaller cell or in a like compound. With steps from PET-MAD, r²SCAN+rVV10 relaxed 2 structures, and this is the lowest that keeps the phase. The others ended +0.85 eV from it. One that only DFT keeps may have little or no barrier against leaving its phase. No larger cell was searched, and no other phase unless this film or a like one fell into it. Every atom was free, with no symmetry. The other functionals' values are single points on that structure and on its crystal's. By our own marks, a film keeps its phase if at most a twentieth of its middle layers' bonds break, as few are new, and as vectors they lie within 0.28 Å of the crystal's on average. A bond that moves by over 1.2 Å counts as broken.", "known_errors": ["r²SCAN+rVV10's bare surface energies, as means over Wulff shapes, against 17 measured on oxides, nearly all by calorimetry on powders: 28% off on average (our mark is 25%), and 7 are too large in size; the changes between them are 79% off (mark 50%), and 37 of 49 go the right way. This missed our marks. The measurements disagree too: monoclinic ZrO2 has 3.45 J/m² by its heat of solution (Radha et al., 2009), and 1.93 by that of adsorbing water (Drazin and Castro, 2015).", "r²SCAN+rVV10's shifts of the outer atoms, against 18 from diffraction on TiO2, Al2O3, MgO and ZnO: 64% off on average (our mark is 40%), and 12 are too large in size; 16 of 18 have the right sign. This missed our marks.", "The crystals' ionisation energies in HSE06, one-shot or self-consistent, against 9 from photoemission on oxides and GaN: 7% off on average (our mark is 10%), and 3 are too large in size; the changes between them are 71% off (mark 50%), and 24 of 27 go the right way. This missed our marks.", "A search with twice the effort, from another seed, found a lower form, by over 0.02 J/m², in 0 of 40 bare films that keep their phase. The largest gain was 0.00 J/m², or 0% of their mean surface energy.", "The records give the forms so found, but a film with no such start may have missed as much.", "In PBEsol, Quantum ESPRESSO's energies for each area differ from VASP's by 1.1% on average, in 82 of our bare films.", "On average over the 22 of our bare GaN films that had both, one-shot HSE06 differs from self-consistent HSE06 by 0.2% in the energy for each area, +0.15 eV (+2.4%) in the ionisation energy and -0.00 eV (-0.1%) in the gap."], "doubts": ["Some of these results are doubtful; see the notes after them."], "thickness_at_the_crystal's_density_nm": 1.82, "r²SCAN+rVV10_phase": "Of the 16 bonds that its middle has as cut, it has broken 0, and it has made 0 new. As vectors they lie 0.05 Å from the crystal's. The coordination there is 4.0. So it keeps its phase.", "energies": {"about": "The film's energy over that of its crystal, for the area of its two faces, so it's their mean.", "excess_energy_J_per_m2": {"r²SCAN+rVV10": 3.533, "r²SCAN": 3.325, "PBEsol": 3.11, "LDA": 3.244, "spread_as_percent_of_the_main_value": 12}, "the_compound's_usual_phase": "wurtzite (P6₃mc)", "the_film's_energy_over_that_phase's_crystal_meV_per_cation": {"r²SCAN+rVV10": 553.4, "r²SCAN": 520.8, "PBEsol": 487.1, "LDA": 508.0}}, "r²SCAN+rVV10_stress": {"about": "The film's stress beyond its crystal's, as the mean of its two faces. It's positive where a face would shrink, and x is along the cell's first axis.", "excess_stress_N_per_m": {"xx": -2.79, "yy": -2.76, "xy": 0.03}}, "r²SCAN+rVV10_polarisation": {"the_crystal's_bound_charge_by_formal_charges": "0.74 e on each face of the cell (135 μC/cm²), positive on the top", "cations'_mean_shift_against_the_anions_along_x_y_and_the_normal_A": {"in_the_crystal": [0.0, 0.0, 0.64], "in_the_film's_middle": [0.0, 0.0, 0.583]}, "about_that_shift": "The film's is the crystal's, plus the mean change in each middle cation's offset from the centre of the 5 anions that are its nearest in the unstrained crystal.", "that_shift_in_the_middle_along_the_crystal's_as_percent_of_it": 91}, "levels_eV": {"the_top's_vacuum_over_the_bottom's": {"r²SCAN+rVV10": -2.24, "r²SCAN": -2.3, "PBEsol": -2.16, "LDA": -2.27}, "a_triplet's_energy_over_this_state_in_r²SCAN+rVV10": "about 0.9. "}, "r²SCAN+rVV10_structure": {"about": "Coordinations are Hoppe's effective ones, with their weighted bond lengths. An anion's charge is Bader's, with its hydrogens'. A face's anions are those down to 1.2 Å under its outer layer of cations.", "space_group_within_0.05_A": "P3m1", "its_cut_leaves_two_like_faces": false, "the_crystal": {"coordination": 4.0, "bond_A": 1.949, "bader_charge_e": 1.62, "anions": ["2 N on 4 cations at 1.95 Å, -1.62 e"]}, "layers_of_cations_from_the_top": {"coordination": [3.0, 4.0, 4.0, 4.0, 4.0, 4.0, 3.7], "bond_A": [1.939, 1.948, 1.943, 1.943, 1.942, 1.933, 1.895], "bader_charge_e": [1.26, 1.61, 1.62, 1.63, 1.63, 1.64, 1.65]}, "spacings_between_them_A": [2.631, 2.583, 2.577, 2.576, 2.584, 2.607], "their_changes_from_the_crystal's_percent": [1.4, -0.4, -0.7, -0.7, -0.4, 0.5], "each_face's_anions_and_any_foreign_ones_inside": {"top": ["1 N on 4 cations at 1.96 Å, -1.59 e"], "bottom": ["1 N on 3 cations at 1.87 Å, -1.40 e"]}, "cell_A": [[3.185, 0.0, 0.0], [1.592, 2.758, 0.0], [0.0, 0.0, 29.9]], "fractional_positions": {"Ga": "0.3325 0.3323 0.7658; 0.6656 0.6653 0.6778; 0.3319 0.3319 0.5914; 0.6651 0.6651 0.5052; 0.3317 0.3317 0.4191; 0.6652 0.6649 0.3326; 0.3290 0.3332 0.2455", "N": "0.6659 0.6656 0.7452; 0.3322 0.3320 0.6580; 0.6652 0.6652 0.5718; 0.3318 0.3317 0.4856; 0.6651 0.6650 0.3996; 0.3319 0.3316 0.3146; 0.6626 0.6664 0.2342"}}, "notes_on_the_results": {"doubts": ["The gap of the film is closed in r²SCAN+rVV10, so electrons may have moved between its faces or into empty states. Its k-mesh is then too coarse, so its energies and the vacuum's step are unsure, and no band edge is given.", "By formal charges, the crystal's polarisation and any moved ions leave over 11 μC/cm² on each face. So its energy and stress include those of the field and the changed polarisation throughout it, and aren't its faces' own."]}, "run_times": ["a crystal's r²SCAN+rVV10 relaxation in VASP, with steps from PET-MAD (4 atoms): 391 s on 8 vCPUs (AMD EPYC).", "a search of the faces with the learned potential PET-MAD, 2 runs (14 atoms): 59 to 84 s each on 16 vCPUs (AMD EPYC, Intel Xeon).", "a film's r²SCAN+rVV10 relaxation in VASP, with steps from PET-MAD, 2 runs (14 atoms): 478 to 1,554 s each on 16 vCPUs (AMD EPYC).", "relaxations with the learned potential PET-MAD (14 atoms): 30 s on 8 vCPUs (AMD EPYC).", "a film's single points in VASP, in r²SCAN+rVV10, r²SCAN, PBEsol and the LDA, with Bader's charges by critic2 (14 atoms): 878 s on 16 vCPUs (Intel Xeon).", "a film's r²SCAN+rVV10 single point in VASP, as a triplet (14 atoms): 340 s on 16 vCPUs (AMD EPYC).", "a crystal's single points in VASP, in r²SCAN+rVV10, r²SCAN, PBEsol and the LDA, with Bader's charges by critic2, 2 runs (4 atoms): 160 to 286 s each on 8 vCPUs (AMD EPYC).", "a crystal's one-shot HSE06 single point in VASP, after one in r²SCAN+rVV10, 2 runs (4 atoms): 238 to 320 s each on 8 vCPUs (AMD EPYC)."]}